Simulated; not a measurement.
{"formula": "Sr2ZnSi2O7", "space_group": "P-42_1m", "property": "point defect", "of": {"defect": "Zn on Sr's site"}, "method": {"name": "HSE06 supercell at one k-point, with the atoms held where r²SCAN left them after a search in PBEsol, and corrected for its size", "program": "VASP 6.6.1, with our DFT code for the band gap and the permittivities, and pydefect 0.10.1 for the correction", "known_error": "This sort of defect wasn't checked systematically, but donors' levels deeper than 0.1 eV were 0.3 eV from measured ones on average, and anion vacancies' 0.5 eV; it binds localised holes less deeply than our study in r²SCAN, by up to 2 eV in the widest gaps."}, "notes": ["Charges from +2 to −2 were calculated, in a supercell of 48 atoms whose images lie 9.5 Å apart. There, at one mean-value k-point, away from Γ, VASP relaxed 20 defect structures with PBEsol, and then, with r²SCAN, the best at each charge that the defect held. A relaxation stops, often at its first step in the second functional, once it is predicted to gain under 4 meV more in the first or 8 meV in the second, and that gain is counted. One that runs out of steps may have up to 50 meV left. The size correction (after Kumagai and Oba) uses a static permittivity of 6.9 to 8.8 by axis.", "An electron that might trap itself beside it wasn't sought.", "The remaining notes are on the crystal's structure and ground state.", "The gap in r²SCAN is typically 20 to 30% too narrow, by our tests."], "caution": "Some of these results are doubtful; see the notes after them.", "structure": {"cell": {"a": 8.002, "c": 5.169}, "sites": [["Sr", "4e", 0.1655, 0.6655, 0.4931], ["Zn", "2a", 0, 0, 0], ["Si", "4e", 0.3613, 0.8613, 0.0529], ["O", "2c", 0, 0.5, 0.8393], ["O", "4e", 0.3603, 0.8603, 0.7432], ["O", "8f", 0.0799, 0.1903, 0.8012]], "relaxed_in": "r²SCAN", "starting_structure": "a calculated one from the Materials Project"}, "values": {"stable_charges": null, "transition_levels": null}, "ground_state": {"method": "r²SCAN", "program": "our DFT code", "energy_above_hull_meV_per_atom": 0, "magnetic_order": "none"}, "notes_on_the_results": {"notes": ["VASP then ran HSE06 on four of the defect's structures and on the perfect cell, with the atoms held. Those are the states that were stable in r²SCAN or might become so, and the hybrid hasn't tested any other charge. The valence-band top is the perfect cell's highest level, moved by r²SCAN's step from its k-point to the true top, and the gap of 5.8 eV is HSE06's by our DFT code.", "Its levels in HSE06 aren't settled, since the study in r²SCAN, with self-interaction taken out, traps a hole on it, and the hybrid binds it less than that study does, and by under 0.6 eV if at all, on a structure from that study.", "Counting from the valence-band top, the study from r²SCAN's energies, in the same gap, has (+1/0) at 0.93 eV; (0/−1) at 4.78 eV; (−1/−2) at 5.12 eV. That study's energy at a charge of +1 isn't plain r²SCAN's, whose self-interaction tends to spread a carrier. The trapped hole's energy is taken from its orbital, as calculated in the same structure without that carrier.", "These further numbers aren't settled. By HSE06's own states, at +1, 0, −1 and −2, (+1/0) lies 0.20 eV above the valence-band top, (0/−1) lies 0.96 eV below the conduction-band bottom and (−1/−2) lies 0.67 eV below the conduction-band bottom."]}, "run_times": {"this_property": ["Our DFT code, r²SCAN single point (24 atoms, 24 k-points): 7 s on 4 vCPUs (AMD EPYC 9R45).", "Our DFT code, HSE06 single point (24 atoms, 16 k-points): 37 s on 16 vCPUs (Intel Xeon).", "Our DFT code, r²SCAN single point with band energies (24 atoms, 54 k-points, bands at 4 k-points): 20 s on 4 vCPUs (Intel Xeon).", "Our DFT code, r²SCAN DFPT Γ-point phonons, permittivity and Born charges with their ground state (24 atoms, 24 k-points, further k-points of its own for the field's response): 2.5 min on 4 vCPUs (Intel Xeon 6975P-C).", "pydefect, finite-size charge corrections, 29 runs: 2 to 3 s each on 4 vCPUs (AMD EPYC), summing to 62 s.", "Its runs, timed or not, include those on the perfect crystal, and the semilocal search for the defect's structures."]}}